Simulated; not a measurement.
{"formula": "ScHfAu2Ga2", "space_group": "P-6m2", "property": "relaxed structure and formation energy", "method": {"name": "r²SCAN", "program": "our DFT code", "known_error": "On alloys and other crystals with few anions or none in our tests, it missed measured formation enthalpies by 0.05 eV per atom and volumes by 1.5% on average. Its competing phases and elements may have used any of our builds. Put on one zero, their energies agreed within 0.13 meV per atom in nine of ten, but about one magnetic run in fifty ended in another state."}, "notes": ["A learned potential took the relaxation's first steps, and DFT finished it. No distortion of lower symmetry was looked for, except any that an order of spins or orbitals brings, so the crystal may be unstable against one.", "In our tests the cohesive energies of 22 transition metals missed by 0.4 eV per atom on average, and a compound carries its elements' errors in proportion.", "The states at the Fermi level are averaged over about 0.1 eV.", "The formation energy is relative to hcp Sc (ferromagnetic in r²SCAN, unlike the real metal; the moments lower that metal by about 40 meV per Sc atom), hcp Hf, fcc Au and α-Ga.", "Our list of phases has no other structure of this formula, so none was compared."], "values": {"formation_energy_eV_per_atom": -0.676, "energy_above_hull_meV_per_atom": 20, "cohesive_energy_eV_per_atom": 4.49, "band_gap_eV": 0.0, "states_at_fermi_level_per_eV_per_atom": 0.49, "unenhanced_sommerfeld_coefficient_mJ_per_K2_per_mol_of_atoms": 1.16, "density_g_per_cm3": 11.55, "volume_Å3_per_atom": 18.14, "magnetic_order": "none", "formation_energy_with_spin_orbit_eV_per_atom": -0.705, "band_gap_with_spin_orbit_eV": 0.0, "states_at_fermi_level_with_spin_orbit_per_eV_per_atom": 0.47, "dimensions_of_bonding": 3, "is_polar": false, "nearest_neighbours_Å": {"Au–Ga": 2.55, "Hf–Ga": 2.88, "Sc–Au": 2.94}, "neighbours": {"Sc": "6 Au at 2.94 Å, 6 Ga at 3.16 Å and 2 Hf at 3.29 Å", "Hf": "6 Ga at 2.88 Å, 6 Au at 3.09 Å and 2 Sc at 3.29 Å", "Au": "3 Ga at 2.55 Å, 3 Sc at 2.94 Å, 1 Au at 3.02 Å and 3 Hf at 3.09 Å", "Ga": "3 Au at 2.55 Å, 1 Ga at 2.77 Å, 3 Hf at 2.88 Å and 3 Sc at 3.16 Å"}, "lowest_mixture_of_other_formulas": [{"formula": "HfAuGa", "space_group": "P6_3mc", "share_of_atoms": 0.5, "formation_energy_eV_per_atom": -0.586, "structure_is_from": "our own calculations"}, {"formula": "ScAuGa", "space_group": "Imm2", "share_of_atoms": 0.5, "formation_energy_eV_per_atom": -0.805, "structure_is_by_analogy": true}], "energy_above_that_mixture_meV_per_atom": 20}, "structure": {"cell": {"a": 4.371, "c": 6.578}, "sites": [["Sc", "1a", 0, 0, 0], ["Hf", "1b", 0, 0, 0.5], ["Au", "2h", "1/3", "2/3", 0.2296], ["Ga", "2i", "2/3", "1/3", 0.2891]], "relaxed_in": "r²SCAN", "before_relaxation": {"source": "a calculated one from the Open Quantum Materials Database", "space_group": "P-6m2", "cell": {"a": 4.436, "c": 6.504}, "sites": [["Sc", "1a", 0, 0, 0], ["Hf", "1b", 0, 0, 0.5], ["Au", "2h", "1/3", "2/3", 0.2363], ["Ga", "2i", "2/3", "1/3", 0.2863]]}}, "notes_on_the_results": {"notes": ["The values with spin–orbit coupling rest on a further run, with no atom moved. All the others leave it out. In our tests on six compounds, our DFT code and VASP differed by 0.01 eV per atom on average in the coupling's effect on the formation energy. The coupling's change in the states at the Fermi level is only rough, above all near a band's edge, since its tetrahedra aren't corrected for the bands' curvature.", "The hull is built from a list of measured and predicted phases of these elements, in the same method. Most of those were relaxed by a learned potential and then loosely by DFT, which in a few left the potential's cell as it was. Where a further search of such a phase's structure and magnetic order ended lower and lowers the hull, that result counts.", "No lower state came from starting with parallel or opposed spins."]}, "run_times": {"relaxation_and_ground_state": ["The learned potential PET-MAD, first guess at the structure, which DFT may not use (6 atoms): 12 s on 4 vCPUs (Intel Xeon).", "Our DFT code, r²SCAN single point, 8 runs: from 9 s (6 atoms, 384 k-points, light settings) to 22 s (12 atoms, 192 k-points, spin-polarised, light settings) on 4 vCPUs (AMD EPYC), summing to 2.0 min.", "Our DFT code, r²SCAN single point, 2 runs (12 atoms, spin-polarised, light settings): 17 s (192 k-points) and 21 s (256 k-points) on 16 vCPUs (AMD EPYC).", "Our DFT code, r²SCAN relaxation (6 atoms, 486 k-points, 6 steps): 24 s on 4 vCPUs (AMD EPYC).", "Our DFT code, r²SCAN relaxation (6 atoms, 968 k-points, 5 steps): 11 s on 16 vCPUs (AMD EPYC).", "Our DFT code, r²SCAN single point with band energies (6 atoms, 486 k-points, bands at 174 k-points): 25 s on 4 vCPUs (AMD EPYC).", "Our DFT code, r²SCAN single point with density of states (6 atoms, 245 k-points, 1,960-point k-mesh for the density of states): 20 s on 4 vCPUs (AMD EPYC).", "Our DFT code, r²SCAN+SOC single point with density of states (6 atoms, 245 k-points, 1,960-point k-mesh for the density of states): 24 s on 16 vCPUs (AMD EPYC).", "Together these used 33 vCPU-minutes."]}}